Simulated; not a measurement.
{"title": "A matched pair for the selective deposition of Si₃N₄: SiH₂I₂, with SiMe₃(NMe₂) as the inhibitor, on H-terminated Si and on SiO₂", "precursor": "SiH₂I₂ [diiodosilane]", "inhibitor": "SiMe₃(NMe₂) [(dimethylamino)trimethylsilane]", "co-reactant": "NH₃ [ammonia]", "series": ["Selective deposition: each precursor, after SiMe₃(NMe₂) [(dimethylamino)trimethylsilane], on two surfaces. The first is Si(100)-(2×1), with one H on each dimer atom, and the second is amorphous SiO₂ with 4.1 OH per nm²"], "method": "Plane-wave PAW DFT, on periodic slabs. Learned potentials quenched any glass and proposed the poses and paths, and r²SCAN+rVV10 refined the lowest, so it gives the structures, bond lengths and charges. The other functionals' energies are single points on those structures, with hybrids only where the slab has a gap. A lower pose or path may exist, and only a few sorts of first reaction were searched. On a layer those were up to three sorts at what is left of the surface, and one attack on the inhibitor.", "known_errors": "Such calculations failed our test of whether they predict a measured selectivity. A kinetic rule, which we fixed beforehand, turned their energies into a call of growth on one surface, on the other, or with no selectivity. It was right for 22 of 50 published cases (44%), where always saying “no selectivity” is right for 25. Of the 25 selective cases it got 6 and had 3 backwards, and it called 9 of the other 25 selective. Where all the functionals agreed it was right for 19 of 38. On 24 further cases it got 11, as does that same guess. This tests the slabs, the energies and that rule together, and says nothing of any one energy's accuracy. The simpler comparisons of rates that are given here weren't tested themselves, and neither they nor the methods' agreement should be read as a forecast of whether or where a film grows. Each surface is one small, ideal patch, which is taken to stay as it is. A rate is that of the most reactive site that was found, however scarce, so a face with few such sites can seem as reactive as one with many. Steps, grain boundaries, dirt, later reactions, the precursor's decomposition in the gas and the growth of nuclei are left out, so a ratio of first steps' rates isn't a film's selectivity. This method's transition states missed our check against measurements: r²SCAN+rVV10 put 18 of 19, mostly of small molecules on silicon and metals, lower against the gas than experiments do, and was off by 0.38 eV on average (76% of their mean size, or 3.7 decades in a rate at 250 °C), and rev-vdW-DF2 by 0.30 eV (59%). A second check judged r²SCAN+rVV10's mean errors by pass marks that we fixed beforehand. Its measurements are mostly of small molecules, and its desorptions mostly of weakly bound ones, near 200 K. The 55 free-energy barriers to desorption from metals were 22% off, mostly too high, which passes, but is no better than guessing one value for all (rev-vdW-DF2 was 30% off, mostly too low, and misses). Without Au and Ag r²SCAN+rVV10's error is 32%, which would miss. The 31 on bare oxides and graphite were 18% off, which passes (rev-vdW-DF2 was 29% off, and misses). The 20 prefactors of desorption were 1.5 decades off, mostly too high, which only just passes, but is no better than guessing one value for all. The 16 free-energy barriers to a first reaction on metals were 26% off, mostly too low, which misses (rev-vdW-DF2 was 26% off, mostly too low, and misses). The 14 free-energy barriers to a layer's decomposition on metals were 51% off, mostly too high, which misses, and is no better than guessing one value for all (rev-vdW-DF2 was 50% off, and misses). The worst was four times too high, in a perfect layer that left its fragments no free site, and 3 more layers gave no value. The 10 chances that a precursor reacts at a collision were 4.2 decades off, too high in 8, which misses, and is no better than guessing one value for all (rev-vdW-DF2 was 4.0 decades off, too high in 8, and misses). About half of those references are our estimates from the dose that saturates a face, whereas the calculation is for its best site. The 12 chances that H₂ or CH₄ reacts at a collision with a metal were 1.6 decades off, too high in 12, which passes (rev-vdW-DF2 was 1.0 decades off, too high in 10, and passes). The 43 full layers' densities were 27% off, which misses. On metals the outcome was right for 42 of 43 molecules that react on heating, and 18 of 27 that leave whole, which misses. Another 5 of its slowest cases hadn't ended. No rate was checked for a precursor of Mo, Ru or Hf, on a native oxide, or for any precursor on a layer. Our H-terminated Si(100) is taken to keep all its H, but a dimer's loss of H₂ costs only 2.2 eV on average in r²SCAN+rVV10. So a hot face has some bare dimers, whose reactions are left out, and can outweigh those that are given. The SiO₂ slab isn't in its lowest form. The values here count from the slab as it was prepared, unless they say otherwise.", "definitions": "Energies are electronic ones, in eV, with no zero-point term. A binding energy, a top and a reaction energy count from the surface and the molecule apart, and are negative where they lie lower. A reaction's top is its highest saddle, or what stands in for one, and its products may lie higher still. Its barrier is that top above the whole molecule's bound state, as it's given. No barrier was searched between that state and the gas or a path's start, so the desorption barrier is taken as the binding's size. A reaction's values are those of the site where its path was followed, and its product may lie lower at another. A table of the fastest reaction's rates takes each method's own fastest at each temperature. But on a layer each reaction's way in from the gas was followed too, and gives the top where it's the harder step. A layer's loss counts from the intact layer, with any co-reactant apart. It's that of one of the better-held molecules, so a weaker one may go sooner, and the last ones later. A method that has no value for it is given r²SCAN+rVV10's in the fates. Those and the uptakes are a freshly dosed layer's, before any co-reactant. A star marks what is bound to the surface, and ·H a molecule or ligand that has taken up a hydrogen.", "rates": {"about": "Rates are by transition-state theory, from each named method's energies on r²SCAN+rVV10's structures, with a value for each temperature. The spread is the range of the methods' logarithms. rev-vdW-DF2 and optB88-vdW are close kin, so their agreement shows little. Gases are ideal, with their translation, rigid rotation, symmetry number and spin. Calculated vibrations are r²SCAN+rVV10's harmonic ones, of the whole molecule and of the surface's light atoms that it engages. A small imaginary one counts as real, and any under 50 cm⁻¹ is raised to that. Vibrations from the clean face are r²SCAN+rVV10's harmonic ones for the same sort of state without the inhibitor, so they leave out any entropy that crowding takes. Estimated vibrations come from a rule of ours, which turns a gas's rigid motions into soft vibrations and is fitted to calculated ones, so their prefactors are only typical ones. On 919 calculated states, most of them outside that fit, it misses the free energy's thermal part by 12% on average (about 13-fold in a rate at 280 °C), and by far more with bulky ligands, so it's shifted to match a like calculated state where there is one. Every site is taken to cover 0.2 nm², to match the calculated one, to ignore its neighbours and to trap each molecule that strikes it while it's empty. Desorption follows from that by detailed balance. “At once” marks a constant over kT/h, about 10¹³ s⁻¹, where this theory fails and no spread is given. A reaction's rate is how fast an unreacted site is converted for good, if that were its only reaction. A product can fall back until its by-product leaves, or until a further step uses it up, which is assumed to take a second. Only the time that a site spends unreacted is counted, so a rate can exceed that step's. A layer's group that leaves as a molecule counts as lost only once it's in the gas. The rate includes the wait for a molecule, so it can't exceed the collisions, and methods that all reach that limit may still differ on the barrier. Tunnelling, other conformers and a weakly bound molecule's free gliding are left out, so the spread isn't the whole error. These are single steps on an ideal face, and not rates of growth.", "celsius": [250, 400, 550], "pressures_Pa": {"precursor": 10, "inhibitor": 100, "co-reactant": 100}}, "surfaces": {"H-terminated Si": {"is": "Si(100)-(2×1), with one H on each dimer atom", "note": "This is the flat monohydride, whereas a wafer that was last cleaned in HF is rougher and richer in H.", "slab's_band_edges_from_the_vacuum_eV": {"r²SCAN+rVV10": {"highest_filled": -5.24, "lowest_empty": -3.56}, "HSE06-D3(BJ)": {"highest_filled": -5.49, "lowest_empty": -3.37}}}, "SiO₂": {"is": "amorphous SiO₂ with 4.1 OH per nm²", "note": "This is one patch of 1.5 nm² of one glass, whose sites differ from each other and from other patches'. It has strained small rings, and hollows about 5 Å deep.", "slab's_band_edges_from_the_vacuum_eV": {"r²SCAN+rVV10": {"highest_filled": -8.15, "lowest_empty": -1.93}, "HSE06-D3(BJ)": {"highest_filled": -9.09, "lowest_empty": -1.75}}}}, "precursor_on_the_clean_surfaces": {"H-terminated Si": {"cell": "1.18 nm², 80 atoms before the gas, 2×2 k-points and 510 eV", "whole_molecule": {"held_by": "no bond or hydrogen bond, going by distances", "shortest_distances_Å": {"its Si to the face's H": 2.77}, "binding_energy_eV": {"r²SCAN+rVV10": -0.37, "rev-vdW-DF2": -0.38, "optB88-vdW": -0.51, "HSE06-D3(BJ)": -0.62, "ωB97M-V": -0.5, "spread": "0.25 eV (68%)"}, "vibrations": "calculated", "desorption": {"log10_rate_constant_per_second": {"r²SCAN+rVV10": ["at once", "at once", "at once"], "rev-vdW-DF2": ["at once", "at once", "at once"], "optB88-vdW": ["at once", "at once", "at once"], "HSE06-D3(BJ)": [12.0, 13.1, "at once"], "ωB97M-V": ["at once", "at once", "at once"]}}}, "fastest_reaction_by_r²SCAN+rVV10_at_400_C": {"equation": "Si–H* + SiH₂I₂ → Si–I* + SiH₃I", "sort": "a swap of its I for the hydrogen of the face's Si–H", "lengths_at_its_top_Å": {"Si–H, parting": 1.74, "Si–I, forming": 3.32, "Si–H, forming": 1.57}, "desorption_barrier_of_the_by_product_eV": {"r²SCAN+rVV10": 0.26, "rev-vdW-DF2": 0.25, "optB88-vdW": 0.34, "HSE06-D3(BJ)": 0.39, "ωB97M-V": 0.33, "spread": "0.14 eV (54%)"}, "vibrations": "calculated", "log10_prefactor_per_second_at_400_C": 13.1}, "other_reactions": [{"equation": "Si–H* + SiH₂I₂ → Si–SiH₂I* + HI", "doubts": ["Some of these results are doubtful; see the notes after them."], "notes_on_the_results": {"doubts": ["Its saddle is very loose, or another motion's.", "Its path passes through a neutral SiH₃I with no bond to the face, and then climbs 1.71 eV. That molecule may desorb first, so this rate is an upper limit."]}}, {"equation": "SiH₂I₂ → SiH₂I* + I*, opening one of the face's Si–Si bonds", "r²SCAN+rVV10": {"reaction_energy_eV": -0.3}}]}, "SiO₂": {"cell": "1.45 nm², 101 atoms before the gas, 1×1 k-points and 540 eV", "whole_molecule": {"held_by": "1 hydrogen bond between its I and the face's H", "shortest_distances_Å": {"its I to the face's H": 2.62}, "bader_charge_of_the_bound_molecule_e": 0.09, "binding_energy_eV": {"r²SCAN+rVV10": -0.7, "rev-vdW-DF2": -0.68, "optB88-vdW": -0.9, "HSE06-D3(BJ)": -0.96, "ωB97M-V": -0.75, "spread": "0.28 eV (40%)"}, "vibrations": "calculated", "desorption": {"log10_prefactor_per_second_at_400_C": 16.4, "log10_rate_constant_per_second": {"r²SCAN+rVV10": [11.1, 12.3, 13.0], "rev-vdW-DF2": [11.3, 12.4, 13.1], "optB88-vdW": [9.1, 10.8, 11.8], "HSE06-D3(BJ)": [8.5, 10.3, 11.4], "ωB97M-V": [10.6, 11.9, 12.7], "spread": [2.8, 2.1, 1.7]}}}, "fastest_reaction_by_r²SCAN+rVV10_at_400_C": {"equation": "O–H* + SiH₂I₂ → O–SiH₂I* + HI", "sort": "exchange of its I with the face's O–H", "lengths_at_its_top_Å": {"O–H, parting": 0.98, "Si–I, parting": 2.71, "H–I, forming": 2.99, "Si–O, forming": 1.88}, "desorption_barrier_of_the_by_product_eV": {"r²SCAN+rVV10": 0.25, "rev-vdW-DF2": 0.21, "optB88-vdW": 0.27, "HSE06-D3(BJ)": 0.3, "ωB97M-V": 0.18, "spread": "0.12 eV (48%)"}, "vibrations": "calculated", "log10_prefactor_per_second_at_400_C": 11.6}, "other_reactions": [{"equation": "O–H* + SiH₂I₂ → O–SiHI₂* + H₂"}]}}, "inhibitor_on_the_clean_surfaces": {"H-terminated Si": {"cell": "1.18 nm², 80 atoms before the gas, 2×2 k-points and 510 eV", "whole_molecule": {"held_by": "no bond or hydrogen bond, going by distances", "shortest_distances_Å": {"its N to the face's H": 2.29}, "binding_energy_eV": {"r²SCAN+rVV10": -0.45, "rev-vdW-DF2": -0.45, "optB88-vdW": -0.61, "HSE06-D3(BJ)": -0.55, "ωB97M-V": -0.53, "spread": "0.16 eV (36%)"}, "vibrations": "calculated", "desorption": {"log10_rate_constant_per_second": {"r²SCAN+rVV10": ["at once", "at once", "at once"], "rev-vdW-DF2": ["at once", "at once", "at once"], "optB88-vdW": [12.0, 13.1, "at once"], "HSE06-D3(BJ)": [12.6, "at once", "at once"], "ωB97M-V": [12.8, "at once", "at once"]}}}, "fastest_reaction_by_r²SCAN+rVV10_at_400_C": {"equation": "Si–H* + SiMe₃(NMe₂) → Si–SiMe₃* + HNMe₂", "sort": "exchange of its NMe₂ with the face's Si–H", "lengths_at_its_top_Å": {"Si–H, parting": 2.41, "H–N, forming": 1.02, "Si–Si, forming": 2.81}, "reaction_energy_with_the_by_product_in_the_gas_eV": {"r²SCAN+rVV10": 0.11, "rev-vdW-DF2": 0.04, "optB88-vdW": 0.01, "HSE06-D3(BJ)": -0.16, "ωB97M-V": 0.1, "spread": "0.27 eV (245%)"}, "desorption_barrier_of_the_by_product_eV": {"r²SCAN+rVV10": 0.29, "rev-vdW-DF2": 0.29, "optB88-vdW": 0.38, "HSE06-D3(BJ)": 0.33, "ωB97M-V": 0.33, "spread": "0.09 eV (31%)"}, "vibrations": "calculated", "log10_prefactor_per_second_at_400_C": 11.0}, "other_reactions": [{"equation": "Si–H* + SiMe₃(NMe₂) → Si–NMe₂* + SiHMe₃", "r²SCAN+rVV10": {"reaction_energy_with_the_by_product_in_the_gas_eV": -0.03}}, {"equation": "SiMe₃(NMe₂) → SiMe₃* + NMe₂*, opening one of the face's Si–Si bonds", "r²SCAN+rVV10": {"reaction_energy_eV": 0.04}, "notes_on_the_results": {"doubts": ["At 400 °C its product mostly falls back."]}}]}, "SiO₂": {"cell": "1.45 nm², 101 atoms before the gas, 1×1 k-points and 540 eV", "whole_molecule": {"held_by": "1 hydrogen bond between its N and the face's H", "shortest_distances_Å": {"its N to the face's H": 1.61}, "its_most_stretched_bond": "Si–N, by 3%", "bader_charge_of_the_bound_molecule_e": 0.12, "binding_energy_eV": {"r²SCAN+rVV10": -1.08, "rev-vdW-DF2": -1.06, "optB88-vdW": -1.3, "HSE06-D3(BJ)": -1.18, "ωB97M-V": -1.06, "spread": "0.24 eV (22%)"}, "vibrations": "calculated", "desorption": {"log10_prefactor_per_second_at_400_C": 18.2, "log10_rate_constant_per_second": {"r²SCAN+rVV10": [8.8, 10.9, 12.2], "rev-vdW-DF2": [9.0, 11.1, 12.4], "optB88-vdW": [6.7, 9.3, 10.9], "HSE06-D3(BJ)": [7.9, 10.2, 11.7], "ωB97M-V": [9.1, 11.1, 12.4], "spread": [2.4, 1.8, 1.5]}}}, "fastest_reaction_by_r²SCAN+rVV10_at_400_C": {"equation": "O–H* + SiMe₃(NMe₂) → O–SiMe₃* + HNMe₂", "doubts": ["Some of these results are doubtful; see the notes after them."], "sort": "exchange of its NMe₂ with the face's O–H", "lengths_at_its_top_Å": {"O–H, parting": 2.16, "H–N, forming": 1.02, "Si–O, forming": 1.93}, "reaction_energy_with_the_by_product_in_the_gas_eV": {"r²SCAN+rVV10": -0.99, "rev-vdW-DF2": -0.92, "optB88-vdW": -1.02, "HSE06-D3(BJ)": -1.01, "ωB97M-V": -1.0, "spread": "0.10 eV (10%)"}, "desorption_barrier_of_the_by_product_eV": {"r²SCAN+rVV10": 0.51, "rev-vdW-DF2": 0.47, "optB88-vdW": 0.66, "HSE06-D3(BJ)": 0.54, "ωB97M-V": 0.54, "spread": "0.19 eV (37%)"}, "vibrations": "calculated", "log10_prefactor_per_second_at_400_C": 12.1, "notes_on_the_results": {"doubts": ["An approximate top stands in for its transition state, so its rate is rough.", "Its top is a saddle that a separate search of ours found, and wasn't converged again here."]}}}}, "inhibitor_layers": {"H-terminated Si": {"no_layer": "No layer was built, since by r²SCAN+rVV10 the whole molecule leaves within a second even at 100 °C, and no reaction that was found would leave a lasting product within an hour at 1 kPa and up to 400 °C."}, "SiO₂": {"form": "a layer of SiC₃H₉ from SiMe₃(NMe₂), held by Si–O bonds, in place of some of the face's H (SiMe₃(NMe₂) + H* → SiC₃H₉* + C₂H₇N)", "molecules_in_the_cell": 4, "molecules_per_nm2": 2.8, "height_Å": 3.1, "bonds_to_the_face": {"Si–O": {"for_each_molecule": 1.0, "mean_Å": 1.67}}, "share_of_the_face_hidden_from_above": 0.79, "widest_opening_from_above_Å": 3.2, "widest_opening_with_one_missing_Å": 5.1, "face's_protons_left_in_the_cell": {"O–H": 2}, "energy_of_adding_the_first_eV": {"r²SCAN+rVV10": -1.06, "rev-vdW-DF2": -0.97, "optB88-vdW": -1.11, "HSE06-D3(BJ)": -1.12, "ωB97M-V": -1.06, "spread": "0.15 eV (14%)"}, "loss_by_heat": {"equation": "C₃H₉OSi* + H* → C₃H₁₀OSi", "doubts": ["Some of these results are doubtful; see the notes after them."], "reaction_energy_with_the_by_product_in_the_gas_eV": {"r²SCAN+rVV10": 2.16, "rev-vdW-DF2": 1.95, "optB88-vdW": 2.21, "HSE06-D3(BJ)": 2.31, "ωB97M-V": 2.17, "spread": "0.36 eV (17%)"}, "vibrations": "calculated and estimated", "log10_rate_per_molecule_per_second": {"r²SCAN+rVV10": [-1.4, 2.0, 4.1], "rev-vdW-DF2": [-0.4, 2.7, 4.7], "optB88-vdW": [-1.5, 2.2, 4.3], "HSE06-D3(BJ)": [-2.5, 1.3, 3.5], "ωB97M-V": [-1.7, 1.8, 3.9], "spread": [2.1, 1.4, 1.2]}, "notes_on_the_results": {"doubts": ["Its top has no imaginary vibration among the atoms that were moved, so it's very flat, or needs more of the face to move.", "A path with a saddle 0.28 eV lower was passed over, for its poorer product or its other stages.", "The step C₃H₉OSi* + H* → C₃H₁₀OSi uses up a cell's 2 remaining acidic H, so by itself it can take at most 2 of its 4 molecules, and only thins the layer.", "The layer is crowded, in that its weakest molecule gains 0.4 eV less than a lone one in r²SCAN+rVV10. Any one molecule's loss can relieve that, so a fast loss may only thin the layer."]}}, "loss_by_NH₃": {"equation": "C₃H₉Si* + NH₃ → C₃H₁₁NSi + H*", "doubts": ["Some of these results are doubtful; see the notes after them."], "reaction_energy_with_the_by_product_in_the_gas_eV": {"rev-vdW-DF2": 1.04, "optB88-vdW": 1.29, "HSE06-D3(BJ)": 1.15, "ωB97M-V": 1.1}, "vibrations": "calculated", "log10_rate_per_molecule_per_second": {"optB88-vdW": [-8.4, -6.3, -4.9], "HSE06-D3(BJ)": [-8.9, -6.7, -5.2], "ωB97M-V": [-8.9, -6.6, -5.2]}, "notes_on_the_results": {"doubts": ["The layer is crowded, in that its weakest molecule gains 0.4 eV less than a lone one in r²SCAN+rVV10. Any one molecule's loss can relieve that, so a fast loss may only thin the layer."]}}}}, "precursor_on_a_full_layer": {"SiO₂": {"note": "These take the layer as given, though r²SCAN+rVV10 doesn't show it to stay at 400 or 550 °C.", "cell": "1.45 nm², with 149 atoms in the slab and its layer, 1×1 k-points and a cutoff of 540 eV", "whole_molecule": {"held_by": "no bond or hydrogen bond, going by distances", "shortest_distances_Å": {"its Si to an inhibitor's H": 3.02}, "height_of_its_Si_above_the_undisturbed_layer's_highest_heavy_atom_Å": 0.7, "bader_charge_of_the_bound_molecule_e": 0.03, "binding_energy_eV": {"r²SCAN+rVV10": -0.42, "rev-vdW-DF2": -0.39, "optB88-vdW": -0.58, "HSE06-D3(BJ)": -0.61, "ωB97M-V": -0.5, "spread": "0.22 eV (52%)"}, "vibrations": "estimated", "desorption": {"log10_rate_constant_per_second": {"r²SCAN+rVV10": ["at once", "at once", "at once"], "rev-vdW-DF2": ["at once", "at once", "at once"], "optB88-vdW": [12.7, "at once", "at once"], "HSE06-D3(BJ)": [12.4, "at once", "at once"], "ωB97M-V": ["at once", "at once", "at once"]}}}, "fastest_reaction_by_r²SCAN+rVV10_at_400_C": {"equation": "O–H* + SiH₂I₂ → O–SiH₂I* + HI", "sort": "exchange of its I with the face's O–H", "lengths_at_its_top_Å": {"O–H, parting": 1.0, "Si–I, parting": 2.84, "H–I, forming": 2.33, "Si–O, forming": 1.88}, "reaction_energy_with_the_by_product_in_the_gas_eV": {"r²SCAN+rVV10": -0.09, "rev-vdW-DF2": 0.0, "optB88-vdW": -0.19, "HSE06-D3(BJ)": -0.18, "ωB97M-V": -0.29, "spread": "0.29 eV"}, "desorption_barrier_of_the_by_product_eV": {"r²SCAN+rVV10": 0.25, "rev-vdW-DF2": 0.24, "optB88-vdW": 0.32, "HSE06-D3(BJ)": 0.32, "ωB97M-V": 0.27, "spread": "0.08 eV (32%)"}, "vibrations": "from the clean face and estimated", "log10_prefactor_per_second_at_400_C": 12.0}, "other_reactions": [{"equation": "O–H* + SiH₂I₂ → O–SiHI₂* + H₂", "doubts": ["Its by-product was started where a simple model of dispersion holds it well, so it may bind more strongly elsewhere on the surface."], "r²SCAN+rVV10": {"reaction_energy_with_the_by_product_in_the_gas_eV": -0.43}}, {"equation": "O–[C₃H₉Si]* + SiH₂I₂ → O–SiH₂I* + [C₃H₉Si]I, where the inhibitor's group is in square brackets", "r²SCAN+rVV10": {"reaction_energy_with_the_by_product_in_the_gas_eV": 0.16}}]}}, "precursor_on_a_layer_with_one_molecule_missing": {"SiO₂": {"note": "These take the layer as given, though r²SCAN+rVV10 doesn't show it to stay at 400 or 550 °C.", "cell": "1.45 nm², with 137 atoms in the slab and its layer, 1×1 k-points and a cutoff of 540 eV", "whole_molecule": {"held_by": "no bond or hydrogen bond, going by distances", "shortest_distances_Å": {"its I to the face's Si": 4.01}, "height_of_its_Si_above_the_undisturbed_layer's_highest_heavy_atom_Å": 0.3, "bader_charge_of_the_bound_molecule_e": 0.04, "binding_energy_eV": {"r²SCAN+rVV10": -0.51, "rev-vdW-DF2": -0.48, "optB88-vdW": -0.68, "HSE06-D3(BJ)": -0.7, "ωB97M-V": -0.6, "spread": "0.22 eV (43%)"}, "vibrations": "estimated", "desorption": {"log10_rate_constant_per_second": {"r²SCAN+rVV10": ["at once", "at once", "at once"], "rev-vdW-DF2": ["at once", "at once", "at once"], "optB88-vdW": [11.7, 12.9, "at once"], "HSE06-D3(BJ)": [11.5, 12.7, "at once"], "ωB97M-V": [12.5, "at once", "at once"]}}}, "other_reactions": [{"equation": "O–H* + SiH₂I₂ → O–SiHI₂* + H₂", "doubts": ["Some of these results are doubtful; see the notes after them."], "r²SCAN+rVV10": {"reaction_energy_with_the_by_product_in_the_gas_eV": -0.72}, "notes_on_the_results": {"doubts": ["Its saddle wasn't followed down to the reactants and the products."]}}, {"equation": "O–[C₃H₉Si]* + SiH₂I₂ → O–SiH₂I* + [C₃H₉Si]I, where the inhibitor's group is in square brackets", "r²SCAN+rVV10": {"reaction_energy_with_the_by_product_in_the_gas_eV": 0.05}}]}}, "comparison": {"about": "These are calculated steps on ideal slabs, and no forecast of whether or where a film grows, even where the methods agree. A rule that we built on such steps called 22 of 50 published cases of selective deposition rightly (44%), where always saying “no selectivity” gets 25. What follows comes from the same states as the rates above. The precursor's uptake is how often an empty site gains it for at least a second. Where the bound molecule stays that long, every collision is assumed to count, less any that a calculated saddle before that state turns back. Otherwise it's the collisions times the chance of its likeliest reaction that leaves its central atom there. It has a range where a product can fall back or carry that atom off, or where the whole molecule, if it ignored its neighbours, would fill most sites but leaves within a second, as the further step that uses that state up takes a second or no time. Where r²SCAN+rVV10 has a by-product leave within that second, its calculated exit is the further step, and gives no range. By our own criterion the inhibitor stays where a lone molecule takes the layer's form within 100 s at 100 Pa, and then can't return to the gas within a second. A form that loses an H to a metal, or an acidic one to a bare metallic nitride's N or a metal's adsorbed O (whose hop to the metal is assumed), stays instead unless it's over 0.2 eV uphill in free energy, with that H adsorbed or gone as H₂ at 0.1 Pa, and always where we lack the H's energy. The layer is then taken to be complete, unless heat removes one of its molecules, or takes one over the top of a scission on a metal (other than a β hydrogen's), within a second, which may only thin it, and the precursor then has no rate. Nor has it where a form that wouldn't last crosses such a top, or loses one of two fragments other than H, sooner than it returns to the gas. Otherwise, where no form stays the surface is taken to be clean, though a few molecules may still break there, and where only another form does, whose layer wasn't calculated, the precursor has no rate. A layer is full by our own cut-off on what a further molecule gains, and a missing molecule's site is as it was before the inhibitor came. Further bonds, cross-links and reactions of a molecule's leftover ligands are left out, and only a few sorts of loss were searched. A form that has given off a by-product is assumed not to return, though on a hydroxylated oxide it might, by taking a neighbouring OH's proton.", "the_inhibitor's_fate": {"H-terminated Si": {"r²SCAN+rVV10": ["reacts too slowly to stay", "reacts too slowly to stay", "reacts too slowly to stay"], "rev-vdW-DF2": ["reacts too slowly to stay", "reacts too slowly to stay", "reacts too slowly to stay"], "optB88-vdW": ["reacts too slowly to stay", "reacts too slowly to stay", "reacts too slowly to stay"], "HSE06-D3(BJ)": ["reacts too slowly to stay", "reacts too slowly to stay", "reacts too slowly to stay"], "ωB97M-V": ["reacts too slowly to stay", "reacts too slowly to stay", "reacts too slowly to stay"]}, "SiO₂": {"r²SCAN+rVV10": ["stays", "is thinned by heat", "is thinned by heat"], "rev-vdW-DF2": ["stays", "is thinned by heat", "is thinned by heat"], "optB88-vdW": ["stays", "is thinned by heat", "is thinned by heat"], "HSE06-D3(BJ)": ["stays", "is thinned by heat", "is thinned by heat"], "ωB97M-V": ["stays", "is thinned by heat", "is thinned by heat"]}}, "log10_of_the_precursor's_uptake_on_H-terminated Si_over_that_on_SiO₂": {"without the inhibitor": {"r²SCAN+rVV10": ["-9.2 to -7.4", "-6.9 to -5.5", "-5.5 to -4.2"], "rev-vdW-DF2": ["-7.2 to -5.4", "-5.3 to -3.9", "-4.2 to -3.0"], "optB88-vdW": ["-7.6 to -5.6", "-5.7 to -4.1", "-4.4 to -3.1"], "HSE06-D3(BJ)": ["-7.1 to -5.2", "-5.3 to -3.8", "-4.1 to -2.8"], "ωB97M-V": ["-8.4 to -6.9", "-6.3 to -5.1", "-4.9 to -3.9"], "spread": [2.2, 1.7, 1.4]}}, "at_400_C": {"the inhibitor": "By r²SCAN+rVV10, on H-terminated Si the inhibitor reacts too slowly to stay, and on SiO₂ it is thinned by heat. On SiO₂ the inhibitor's own barrier is rough, as its top is no saddle. On SiO₂ heat removes a better-held molecule of the layer in very roughly 10^-2 s (C₃H₉OSi* + H* → C₃H₁₀OSi, +2.2 eV), but that uses up the acidic H, and so only thins it. What that leaves can differ from the calculated gap.", "without the inhibitor": "By r²SCAN+rVV10, on H-terminated Si the precursor is taken up by reacting (Si–H* + SiH₂I₂ → Si–SiH₂I* + HI), at about 10^-10 s⁻¹, or at about 10^-8 s⁻¹ if the product of another path (Si–H* + SiH₂I₂ → Si–I* + SiH₃I), which can fall back or desorb, is used up at once. On H-terminated Si part of that reaction's way has no calculated top, so the rate may be too high. On H-terminated Si that reaction may have an easier way than the one that is given, so the rate may be too low. On H-terminated Si every H is taken to stay, but some may leave as H₂ at this temperature, and the uptake at the freed atoms, which is left out, could be far faster and so overturn any lead of the other face's. On SiO₂ the precursor is taken up by reacting (O–H* + SiH₂I₂ → O–SiH₂I* + HI), at about 10^-3 s⁻¹. Its calculated uptake is at least tenfold faster on SiO₂ by all 5 methods."}}, "run_times": {"about": "Measured hours of all the calculations that this pair draws on, most of which other records share. A card is a GPU.", "programs": ["dft", "dft", "PET-MAD-S 1.6.0", "simple-dftd3 1.7"], "r²SCAN+rVV10": {"core_hours": 382.97}, "rev-vdW-DF2": {"core_hours": 27.54}, "optB88-vdW": {"core_hours": 34.43}, "HSE06-D3(BJ)": {"core_hours": 75.16, "card_hours": 0.2}, "ωB97M-V": {"core_hours": 330.48, "card_hours": 0.37}, "searches, and other runs": {"core_hours": 428.09, "card_hours": 0.37}}}